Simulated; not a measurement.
{"formula": "Al2SiO5", "space_group": "Pnnm", "property": "point defect", "of": {"defect": "Mg on Al's site", "site": ["Al", "4e", 0, 0, 0.2418]}, "method": {"name": "r²SCAN supercell at one k-point, searched from several starting structures in PBEsol, corrected for its size, and set against HSE06's band edges", "program": "VASP 6.6.1, with our DFT code for the band edges and the permittivity, and pydefect 0.10.1 for the correction", "known_error": "Twenty-four acceptors' levels were 0.26 eV from measured ones on average, and mostly too deep, and localised holes were up to 0.8 eV too deep; formation energies were 0.5 eV off for Schottky and Frenkel pairs, nearly all in halides, and a like calculation of neutral oxygen vacancies was 0.8 eV off."}, "notes": ["The remaining notes are on the crystal's structure and ground state.", "The gap in r²SCAN is typically 20 to 30% too narrow, by our tests."], "caution": "Some of these results are doubtful; see the notes after them.", "structure": {"cell": {"a": 7.791, "b": 7.897, "c": 5.558}, "sites": [["Al", "4e", 0, 0, 0.2418], ["Al", "4g", 0.1297, 0.3612, 0], ["Si", "4g", 0.2462, 0.7484, 0], ["O", "4g", 0.0773, 0.1371, 0], ["O", "4g", 0.1029, 0.5999, 0], ["O", "4g", 0.4247, 0.6376, 0], ["O", "8h", 0.2298, 0.8666, 0.2396]], "relaxed_in": "r²SCAN", "starting_structure": "a measured one from the Crystallography Open Database"}, "values": {"host_band_gap_eV": 6.83, "stable_charges": [0, -1], "further_charges_may_be_stable": true, "transition_levels": [{"charges": "0/-1", "above_valence_band_eV": 2.25, "below_conduction_band_eV": 4.57, "kind": "hole localised at the defect"}], "formation_energy_with_fermi_level_at_valence_band_top_eV": {"0": 1.12, "-1": 3.37}, "formation_energy_with_fermi_level_in_mid_gap_eV": -0.04, "growth_for_these_energies": {"favours_the_defect": "most", "chemical_potentials_from_elements_at_0_K_eV": {"Mg": -5.16, "Al": -6.62}, "in_equilibrium_with": ["O₂ gas at 1000 K and 1 bar", "solid Al₂O₃ from the Materials Project", "solid Mg₂Al₄Si₅O₁₈ from the Materials Project"]}, "unpaired_electrons": {"0": 1, "-1": 0}, "capture_of_a_carrier": {"charge_before": 0, "captures": "electron", "zero_phonon_line_eV": 4.57, "relaxation_energy_eV": 1.47, "mean_phonon_energy_meV": 81, "huang_rhys_factor": 18.2, "classical_barrier_to_nonradiative_capture_eV": 1.63, "emission_peak_if_radiative_eV": 3.1, "emission_width_at_300_K_eV": 0.85}}, "ground_state": {"method": "r²SCAN", "program": "our DFT code", "energy_above_hull_meV_per_atom": 0, "magnetic_order": "none"}, "notes_on_the_results": {"notes": ["Charges from +1 to −1 were calculated, in a supercell of 64 atoms whose images lie 9.6 Å apart. There, at one mean-value k-point, away from Γ, VASP relaxed ten defect structures with PBEsol, and then, with r²SCAN, the best at each charge that the defect held. A relaxation stops, often at its first step in the second functional, once it is predicted to gain under 4 meV more in the first or 8 meV in the second, and that gain is counted. One that runs out of steps may have up to 50 meV left. The size correction (after Kumagai and Oba) uses a static permittivity of 5.4 to 8.6 by axis. Of two sites it is on the one that is lowest at a charge of −1, by 0.38 eV in PBEsol. Its other charges were started only there, and on another site its levels may differ.", "Aligned by the mean electrostatic potential, HSE06's valence-band top lies 0.91 eV below r²SCAN's, and its conduction-band bottom 0.24 eV above r²SCAN's, whose gap is 5.68 eV with the supercell's settings. Unless it is said below, a deep level stays put while those edges move, so its depth changes by that edge's shift.", "At the level (0/−1) the hole is localised on a single O (one with 2 Al and 1 Mg neighbours). Its energy is taken from the orbital that it empties, in the distorted cell with that orbital filled, since r²SCAN would spread it out, and moves with the valence-band top from r²SCAN to HSE06. It isn't known whether the defect can turn positive, since no starting structure put a second hole into the first one's distortion.", "At a charge of −1, it has 6 O at 1.96 to 2.16 Å, where Al had 6 O at 1.83 to 2.08 Å. At a charge of 0 the defect has the localised hole. 82% of its orbital is on one O, with 8% on another O nearby. The first O's 2 bonds to Al, of 1.78 Å, lengthen by between 0.10 and 0.13 Å, and its bond to Mg, of 1.96 Å, lengthens by 0.10 Å.", "At a charge of 0 the defect can capture an electron from the conduction-band bottom, which frees 4.57 eV. The atoms then move, by 1.4 amu^½ Å in mass-weighted distance, and give 1.47 eV to phonons, so the emission peaks at 3.10 eV. Of that relaxation, 0.50 eV is the correction for the cell's size, mostly for the ions' polarisation beyond it. The motion and its forces are only those within the cell. By the forces that set off that motion, the phonons' mean energy is 81 meV, and so the Huang–Rhys factor is 18. That makes the band 0.81 eV wide at half its height in the cold, and 0.85 eV at 300 K. The two states' parabolas cross 1.6 eV up, which is the classical barrier to capture without light. Any error in HSE06's gap passes into these energies. Stiff modes rule the phonons' mean energy, so the Huang–Rhys factor is a lower bound. In our tests in GaN, this method's emission peaks were 0.15 to 0.9 eV too low.", "By this method a hole also traps itself in the perfect crystal, by 1.17 eV, so no more than the rest of its depth binds it to the defect.", "With the Fermi level at the valence-band top, the formation energy is 2.94 eV at a charge of +1. By these runs that charge is never stable, and in a larger cell the defect may not keep it.", "O₂ is taken as no richer than at 1000 K and 1 bar, and all else is at 0 K. With the Fermi level less than 3.46 eV below the conduction-band bottom its energy is below zero, so it would form until it had pushed the Fermi level back.", "Only the nearest neighbours are listed, so longer bonds may be left out. HSE06 often makes so wide a gap too narrow, by a few tenths of an eV or, in the widest, by over 2 eV, so levels may lie further from one edge or both than is given, and one just inside the true gap may be missed. The edges' error also passes into the formation energies of charged states, and of those with a shallow or localised carrier.", "Another form of this crystal is 2 meV per atom lower, so this one may be unstable to a distortion that this supercell can't hold."]}, "run_times": {"this_property": ["Our DFT code, r²SCAN single point (32 atoms, 24 k-points): 11 s on 4 vCPUs (AMD EPYC).", "Our DFT code, HSE06 single point (32 atoms, 16 k-points): 43 s on 16 vCPUs (AMD EPYC).", "Our DFT code, r²SCAN single point with band energies (32 atoms, 54 k-points, bands at 4 k-points): 16 s on 4 vCPUs (AMD EPYC).", "Our DFT code, r²SCAN DFPT Γ-point phonons, permittivity and Born charges with their ground state (32 atoms, 24 k-points, further k-points of its own for the field's response): 50 s on 16 vCPUs (AMD EPYC).", "pydefect, finite-size charge corrections, 16 runs: 2 to 3 s each on 4 vCPUs (AMD EPYC), summing to 41 s.", "Its runs, timed or not, include those on the perfect crystal, and any on an element, but not those behind its hull of competing phases."]}}